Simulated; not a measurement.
{"formula": "Ca2PdPtSn4", "space_group": "Amm2", "property": "surface energy and work function", "of": {"face": "(1 0 0)", "terminations": ["half a plane of Sn, with Sn at 0.67 Å and CaPt at 2.21 Å beneath it as cut", "half a plane of Sn, with CaPd at 1.54 Å beneath it as cut"]}, "method": {"name": "r²SCAN on a slab", "program": "dft", "known_error": "In our r²SCAN tests, work functions were 0.2 eV too low on average and up to 0.7 (37 faces of 16 crystals), and five elements' mean surface energies within 21% of measurement; compounds' are untested."}, "notes": ["The surface stress is rough: in our test on one face of a metal, it went from 0.8 to 1.9 N/m with the mesh and the thickness.", "The cut leaves half of one plane on each side, and a face that ends in a whole plane can have very different values.", "The cut breaks 18.2 Ca–Sn (3.22 to 3.59 Å), 8.1 Pd–Sn (2.78 to 2.80 Å), 8.1 Sn–Sn (3.08 to 3.34 Å) and 2.0 Pt–Sn (2.82 Å) bonds per nm², for the two new faces together.", "The slab's two sides differ, so its energy and stress are their means, and any pair of numbers is in the order of the terminations.", "The slab is bare and stoichiometric. A learned potential (PET-OMat) chose its cut and starting positions, from which r²SCAN relaxed it, with its middle held. A reconstruction may have been missed, and no other thickness was tried.", "The values leave out spin–orbit coupling."], "values": {"mean_surface_energy_J_per_m2": 0.79, "work_function_eV": [4.45, 3.9], "mean_tensile_surface_stress_averaged_over_directions_N_per_m": 1.4, "outer_atoms_move_out_from_slab_middle_A": [{"Sn": 0.12}, {"Sn": -0.19}]}, "structure": {"cell": {"a": 7.504, "b": 4.409, "c": 11.216}, "sites": [["Ca", "2a", 0, 0, 0], ["Ca", "2b", 0.5, 0, 0.1389], ["Pd", "2a", 0, 0, 0.2728], ["Pt", "2b", 0.5, 0, 0.866], ["Sn", "4c", 0.2052, 0, 0.7106], ["Sn", "4c", 0.2944, 0, 0.4258]], "relaxed_in": "r²SCAN", "starting_structure": "a calculated one from the Open Quantum Materials Database", "slab": {"atoms": 32, "thickness_A": 15.0, "surface_cell": {"a": 6.03, "b": 8.67, "gamma": 71.2}}}, "ground_state": {"method": "r²SCAN", "program": "dft", "energy_above_hull_meV_per_atom": 5, "magnetic_order": "none"}, "notes_on_the_results": {"notes": ["Another cut of this face gives 0.77 J/m², as the mean of its two sides.", "Another cut of this face gives 0.9 J/m²."]}, "run_times": {"this_property": ["The learned potential PET-OMat, first guess at the structure, which DFT may not use (8 atoms): 9 s on 4 vCPUs (AMD EPYC).", "The learned potential PET-OMat, screening and relaxations of candidate slabs, 3 runs (at most 112 atoms): from 32 s (1 face) to 3.5 min (14 faces) on 16 vCPUs, summing to 4.7 min.", "r²SCAN relaxation in a fixed cell, 5 runs (cell with vacuum): from 42 s (24 atoms, 45 k-points, 5 steps) to 1.7 min (32 atoms, 30 k-points, 5 steps) on 16 vCPUs, summing to 5.8 min.", "r²SCAN single point, 9 runs: from 21 s (8 atoms, 1,200 k-points) to 3.0 min (32 atoms, 63 k-points, cell with vacuum) on 16 vCPUs, summing to 11 min.", "Together these used 5.7 vCPU-hours.", "These runs were for 5 cuts of its faces together."]}}